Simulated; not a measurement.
{"material": "amorphous Sn₆₀In₄₀ oxide", "family": "amorphous oxide semiconductors", "design": {"base": "In", "second": "Sn", "second_percent": 60, "third": null, "third_percent": 0, "fourth": null, "fourth_percent": 0}, "nominal_atomic_percent": {"In": 14.29, "O": 64.29, "Sn": 21.43}, "method": "The learned potential PET-MAD-S 1.6 cooled 6 melts of about 98 atoms (starting temperature 3300 to 3700 K) at 73 to 240 K/ps, with its pressure corrected to DFT's, to 45% of their starting temperature, and then to 300 K in a few ps. r²SCAN+rVV10 then relaxed each glass's atoms and volume at 0 K. Springs kept the hot anions from pairing. So fast a quench leaves more disorder than a real glass has, and the composition may really crystallise or unmix. VASP then calculated the cells in r²SCAN+rVV10 at one k-point, without spin. A cell counts as relaxed if no force is over 0.15 eV/Å. A learned potential proposes how the ions follow a strain or a field, and directions in which it slides are pinned. That can leave one cell's modulus a fifth too high. The moduli are Voigt's averages, an upper bound. Neighbours are counted within 1.32 times the cation's usual distance to its three nearest anions, and their means are over the cations. The mean bond length averages each kind of bond's median. The formation energy is from the elements' crystals and molecules, whose runs had their own cutoff and k-meshes, with no correction. The electrons' responses are plain r²SCAN's. ε∞ is from our DFT code, by perturbation theory on a 3×3×3 mesh, with the cells as VASP had relaxed them. The ions' part of κ is VASP's, with Born charges from a finite field at one k-point. The spectrum is VASP's, of independent electrons on a 3×3×3 mesh, with the empty bands raised by HSE06's shift. Tauc's line is fitted where α is 30,000 to 200,000 per cm, and no gap is given where it ends well below the cells' lowest transitions. The index is at 633 nm, from our DFT code's ε∞, with that spectrum's dispersion.", "check_against_measurements": {"summary": "Against measurements on dense films and bulk glasses of oxides and oxynitrides, this method's mean error, and its root-mean-square error in a change, were: density 1% low and 5% (45 cases); Young's modulus 18% low and 21% (29 cases); index 1% high and 3% (34 cases); dielectric constant κ 3% low and 37% (76 cases); Tauc gap 13% low and 23% (31 cases, and 1 with no value). Over amorphous materials of all sorts, they were 1% high and 2% for 50 bond lengths, and 1% high and 13% for 53 coordination numbers. No formation energy or thermal conductivity was compared. Those cases had ε∞ from VASP's finite field at one k-point, so the index and κ with our DFT code's ε∞ haven't been compared with measurements.", "properties": {"density": {"bar": "met", "least_change_taken_as_resolved": "12%"}, "Young's modulus": {"bar": "missed, with an error in a change of 21% (23% among films), against a bar of 11% and 64% for predicting no change", "least_change_taken_as_resolved": "26%"}, "refractive index": {"bar": "missed, with an error in a change of 4.1% among films, against a bar of 3.5% and 19% for predicting no change", "least_change_taken_as_resolved": "7%"}, "dielectric constant κ": {"bar": "missed, with an error in a change of 37% (45% among films), against a bar of 15% and 90% for predicting no change", "least_change_taken_as_resolved": "57%"}, "mean bond length": {"bar": "missed, with an error in a change of 2.7% among films, against a bar of 2% and 22% for predicting no change", "least_change_taken_as_resolved": "4%"}, "mean coordination number": {"bar": "missed, with an error in a change of 13% (15% among films), against a bar of 10% and 69% for predicting no change", "least_change_taken_as_resolved": "17%"}}}, "density_g_per_cm3": {"mean": 6.664, "standard_error": 0.036, "cells": 6}, "youngs_modulus_gpa": {"mean": 118.088, "standard_error": 3.629, "cells": 6}, "refractive_index": {"mean": 2.156, "standard_error": 0.007, "cells": 4}, "static_dielectric_constant": {"mean": 15.062, "standard_error": 0.198, "cells": 4}, "tauc_gap_ev": {"mean": 2.112, "standard_error": 0.036, "cells": 4}, "mean_coordination": {"mean": 5.805, "standard_error": 0.025, "cells": 6}, "mean_bond_length_angstrom": {"mean": 2.104, "standard_error": 0.002, "cells": 6}, "formation_energy_ev_per_atom": {"mean": -1.763, "standard_error": 0.004, "cells": 6}, "reuss_lower_bound_on_youngs_modulus_gpa": 103.952, "neighbours": {"In": {"O": {"number": 5.893, "median_distance_angstrom": 2.167}}, "O": {"In": {"number": 1.31, "median_distance_angstrom": 2.167}, "Sn": {"number": 1.915, "median_distance_angstrom": 2.061}}, "Sn": {"O": {"number": 5.746, "median_distance_angstrom": 2.061}}}, "spectrum": {"note": "Near and below the gap it includes the defect states that so fast a quench leaves.", "photon_energy_ev": [1.1, 1.6, 2.1, 2.6, 3.1, 3.6, 4.1, 4.6, 5.1], "epsilon_2": [0.0, 0.0, 0.039, 0.175, 0.487, 0.798, 1.081, 1.336, 1.566]}, "notes_on_the_results": {"remarks": ["1 of the 6 melts showed Bragg peaks at first, and ended amorphous only when cooled again, faster.", "HSE06's highest filled and lowest empty levels at Γ, which may be a defect's, lie 2.10, 1.78, 2.02, 2.09 eV apart in the cells. It puts the six levels on each side of the gap 1.10 eV further apart, on average, than r²SCAN does.", "Tauc's line is fitted to the cells' mean r²SCAN spectrum of independent electrons, raised by that much, where α is 30,000 to 200,000 cm⁻¹. α first reaches 10,000 cm⁻¹ at 2.60 eV and 100,000 cm⁻¹ at 4.15 eV.", "The cells' own indices are 2.147, 2.141, 2.173, 2.161, and those cells' mean density is 6.649 g/cm³.", "These cells' mean spectrum absorbs at the index's wavelength (α is about 1,000 cm⁻¹), so that figure is the real part."]}, "run_times": ["melt and quench on the learned potential PET-MAD-S 1.6, 6 runs (98 atoms): 6,487 to 17,999 s each on 4 vCPUs (AMD EPYC).", "r²SCAN response to a field in our DFT code, 4 runs (98 atoms): 29 to 35 s each on one H100."]}